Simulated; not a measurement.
{"formula": "LiCu2F5", "space_group": "Cmcm", "property": "Bader charges", "method": {"name": "r²SCAN+U (U = 3 eV on Cu), with Bader's analysis of the density", "program": "our DFT code", "known_error": "In our tests on over 100 crystals, our DFT code's and VASP's mean charges of an element differed by 0.01 e in the median, and by about 0.3 e at most, in perchlorates, where our DFT code's match a calculation with all the electrons."}, "notes": ["A Bader charge is not an oxidation state: in a salt it's usually smaller, and in an alloy it also counts how the atoms share the space.", "Our own script averages the atoms' charges, and gives any maximum of the density on a bond between two like atoms of a non-metal or metalloid to those atoms.", "The remaining notes are on the crystal's structure and ground state.", "In our tests on five chlorides and bromides, the gap in r²SCAN with a U was up to 1.5 eV too narrow. We have tested no fluoride, whose gap may be several eV too narrow.", "r²SCAN+U can choose the wrong magnetic order, or give one to a crystal that really has none."], "caution": "The crystal's structure or ground state is in some doubt; see the notes after the results.", "structure": {"cell": {"a": 3.827, "b": 10.242, "c": 9.748}, "sites": [["Li", "4c", 0, 0.1968, 0.25], ["Cu", "8f", 0, 0.134, 0.5704], ["F", "4c", 0, 0.7843, 0.25], ["F", "8f", 0, 0.0719, 0.111], ["F", "8f", 0, 0.3329, 0.0729]], "relaxed_in": "r²SCAN+U (U = 3 eV on Cu)", "starting_structure": "a calculated one from the Materials Project"}, "values": {"mean_charges_e": {"Li": 0.92, "Cu": 1.45, "F": -0.76}, "mean_basin_volumes_Å3": {"Li": 3.1, "Cu": 9.3, "F": 14.3}}, "ground_state": {"method": "r²SCAN+U", "program": "our DFT code", "energy_above_hull_meV_per_atom": 46, "magnetic_order": "antiferromagnetic"}, "notes_on_the_results": {"notes": ["The basins leave out 2% of the cell, where the density is under 0.001 electrons per bohr³.", "The remaining notes are on the crystal's structure and ground state.", "Learned potentials relaxed some other structures of this formula and put them higher, and DFT didn't calculate them, so one may still be lower."]}, "run_times": {"this_property": ["Our DFT code, r²SCAN+U single point with Bader charges (32 atoms, 96 k-points, spin-polarised): 60 s on 16 vCPUs (Intel Xeon)."]}}